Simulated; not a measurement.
{"formula": "CaSnS2", "space_group": "Pmn2_1", "property": "band gap", "method": {"name": "HSE06, without phonons or spin–orbit coupling, but for the values that name the coupling", "program": "dft", "known_error": "In our tests on 27 semiconductors to which it gave under 1 eV, HSE06 missed the measured gap by 0.2 eV on average."}, "notes": ["HSE06's band edges were sought on its k-mesh, at points where the ground state's bands lie at or near their edges, and where its own levels pointed to a narrower gap. So a place that symmetry doesn't fix is usually taken from those bands, and is only rough.", "The change that spin–orbit coupling makes to the gap is from HSE06 made self-consistent with it.", "Coordinates of k are in the reciprocal axes of the conventional cell."], "structure": {"cell": {"a": 4.065, "b": 11.658, "c": 4.105}, "sites": [["Ca", "2a", 0, 0.1232, 0], ["Sn", "2a", 0, 0.6338, 0.0222], ["S", "2a", 0, 0.3614, 0.9684], ["S", "2a", 0, 0.8775, 1.0016]], "relaxed_in": "r²SCAN", "starting_structure": "a calculated one from the Open Quantum Materials Database"}, "values": {"band_gap_eV": 0.97, "gap_type": "direct", "valence_top_at": "near k = (0, 0, 0.48)", "conduction_bottom_at": "near k = (0, 0, 0.48)", "least_direct_gap_eV": 0.97, "band_gap_with_spin_orbit_eV": 0.92, "gap_type_with_spin_orbit": "indirect, but nearly direct", "least_direct_gap_with_spin_orbit_eV": 0.93}, "ground_state": {"method": "r²SCAN", "program": "dft", "energy_above_hull_meV_per_atom": 63, "band_gap_eV": 0.78, "band_gap_with_spin_orbit_eV": 0.73, "magnetic_order": "none"}, "notes_on_the_results": {"notes": ["The remaining notes are on the crystal's structure and ground state.", "Another structure of this formula, one built by analogy with a form of BaSnS₂, in space group P2_1/c, lies 21 meV per atom below the crystal."]}, "run_times": {"this_property": ["HSE06 single point with band energies, 2 runs (8 atoms): 5 s (18 k-points, bands at 3 k-points) and 25 s (96 k-points, bands at 4 k-points) on 16 vCPUs.", "HSE06+SOC single point with band energies (8 atoms, 18 k-points, bands at 3 k-points): 49 s on 16 vCPUs (Intel Xeon).", "Together these used 21 vCPU-minutes."]}}